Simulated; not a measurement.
{"formula": "Y3Co2Si7", "space_group": "Cmmm", "property": "optical response and colour of a metal", "method": {"name": "r²SCAN", "program": "dft", "known_error": "In our tests on 21 metals, its reflectance near 633 nm missed the measured one by 4 percentage points in the median, but by 19 to 28 in copper, TiN and AuAl₂, and in an earlier test by 38 in VN."}, "notes": ["The spectrum is that of independent particles, without local fields or spin–orbit coupling. The free electrons' damping isn't calculated, but taken as 0.1 eV. The transitions between bands are smeared by 0.1 eV, and their lifetimes, which would smooth peaks and dips, are left out.", "A reflectance is a flat surface's at normal incidence, and the colour is that of its mirror reflection in daylight. They and ε are means over polarisations. The film is free-standing and has that mean ε, and the sunlight is AM1.5G. The sphere is far smaller than the wavelength, and a value for a range is a mean over photon energy. The dip is the lowest clear local minimum from 390 to 750 nm, and its place is only rough.", "The lowest plasmon is taken as the first energy at which ε₁ rises through zero with an ε₂ under 2, or under 5 if that zero is sharp. The strongest peak of energy loss can lie far higher. Over 8 eV ε₁ often grazes zero, so the plasmon can be many eV wide, and another zero could have counted. Its energy hasn't been tested against measurement.", "The remaining notes are on the crystal's structure and ground state.", "r²SCAN puts the magnetic metals Cr, Fe and Co too low in energy beside many of their compounds, so one that has been made can seem unstable, most of all where that element is among its competing phases."], "values": {"unscreened_plasma_energy_of_free_electrons_eV": 4.1, "least_unscreened_plasma_energy_over_polarisations_eV": 2.49, "polarisation_of_plasmon_and_onset": "along a", "lowest_plasmon_eV": 17.14, "interband_onset_eV": null, "reflectance_percent": {"450 nm": 52, "550 nm": 56, "633 nm": 54, "650 nm": 53}, "permittivity_at_633_nm": {"ε1": 10, "ε2": 26}, "dip_in_reflectance": {"wavelength_nm": 740, "reflectance_percent": 49}, "interband_ε2": {"0.5 eV": 48, "0.75 eV": 32, "1 eV": 21, "1.25 eV": 21, "1.5 eV": 20, "2 eV": 27, "3 eV": 18, "5 eV": 10}, "colour_CIELAB": {"L*": 79, "a*": -2, "b*": 3, "C*": 4}, "sunlight_absorbed_by_an_opaque_piece_percent": 44, "daylight_through_a_10_nm_film_percent": 17, "width_of_hyperbolic_range_eV": 0.0, "absorption_of_a_small_sphere_in_water_um2_per_um3": {"400 to 700 nm": 12, "700 to 1350 nm": 5.7}, "mean_interband_ε2_from_800_to_2500_nm": 26}, "structure": {"cell": {"a": 3.986, "b": 24.469, "c": 4.05}, "sites": [["Y", "2a", 0, 0, 0], ["Y", "4j", 0, 0.3155, 0.5], ["Co", "4i", 0, 0.1284, 0], ["Si", "2c", 0.5, 0, 0.5], ["Si", "4i", 0, 0.221, 0], ["Si", "4i", 0, 0.4106, 0], ["Si", "4j", 0, 0.0894, 0.5]], "relaxed_in": "r²SCAN", "starting_structure": "a calculated one from the Alexandria database"}, "ground_state": {"method": "r²SCAN", "program": "dft", "energy_above_hull_meV_per_atom": 47, "magnetic_order": "none"}, "notes_on_the_results": {"notes": ["The free electrons' plasma energy is 4.10 eV (5.0 along a, 2.5 along b and 4.4 along c). The plasmon is given for light polarised along a, where the crystal conducts best. That polarisation's ε₁ first rises through zero at 1.49 eV, but with an ε₂ of 18 that is too damped to count as a plasmon. The lowest zero that is sharp, or has little loss, is the plasmon at 17.14 eV.", "Up to 8 eV, the mean ε₂ of the transitions between bands has a local peak of 28 at 2.1 eV. For light polarised along a, the ε₂ of the transitions between bands is already over 1 at 0.3 eV, the lowest energy that is looked at, so no onset is given. A clear window, in which it stays under 1 just above the plasmon, is looked for only where the plasmon lies under 5 eV.", "At 633 nm, depending on the polarisation, it reflects 51% along a, 57% along b and 53% along c, a contrast of 6 points.", "The absorption of a small sphere of it in water has no strong, clear peak between 0.5 and 5 eV, but rises to 52 μm² per μm³ by 5 eV. The sphere's plasmon needs ε₁ near −3.5 and a small ε₂.", "From 2.15 eV to 3.28 eV, ε₁ is negative for one polarisation and positive for another, and that is the widest of several such stretches. But to count as hyperbolic it has to be larger in size than ε₂ in both, and no such range is 0.05 eV wide. Within that stretch it comes nearest at 2.28 eV, where ε is 3.9 + 19i along a, −5.6 + 28i along b and 3.9 + 26i along c."]}, "run_times": {"this_property": ["r²SCAN single point with independent-particle optics (12 atoms, 432 k-points, 134 bands, k·p interpolation between the k-points): 3.1 min on 4 vCPUs (AMD EPYC)."]}}